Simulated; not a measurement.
{"formula": "La3Pt8Sn", "space_group": "R3m", "property": "Mössbauer parameters", "of": {"nucleus": "119Sn"}, "method": {"name": "r²SCAN", "program": "dft", "known_error": "In our tests its isomer shifts missed 27 measured ones by 0.12 mm/s on average, and its splittings were typically a quarter off, and too large for tin(II)."}, "notes": ["The parameters are for atoms at rest. Velocities are for the γ ray of 23.87 keV. The splitting has the sign of eQVzz, for the excited level's tabulated quadrupole moment Q of −132 mb (Stone, IAEA, INDC(NDS)-0833, 2021).", "The isomer shift is against CaSnO₃ or SnO₂, from the density at the nucleus by a straight line that is fitted to the measured shifts of 27 sites. How well it ranks similar crystals hasn't been tested.", "Spin–orbit coupling is left out, which can move the gradients at and beside Pt and Sn. In our tests it moved some heavy elements' by next to nothing, and Bi's in Bi₂Se₃ by over half."], "values": {"sites": {"Sn": {"isomer_shift_mm_per_s": 2.39, "quadrupole_splitting_mm_per_s": 0.17, "Vzz_1e21_V_per_m2": -2.02, "asymmetry": 0, "Vzz_axis": "along c"}}}, "structure": {"cell": {"a": 5.542, "c": 26.847}, "sites": [["La", "3a", 0, 0, 0], ["La", "3a", 0, 0, 0.1304], ["La", "3a", 0, 0, 0.5202], ["Pt", "3a", 0, 0, 0.3179], ["Pt", "3a", 0, 0, 0.8192], ["Pt", "9b", 0.1639, 0.8361, 0.4042], ["Pt", "9b", 0.1684, 0.8316, 0.9013], ["Sn", "3a", 0, 0, 0.6522]], "relaxed_in": "r²SCAN", "starting_structure": "a calculated one from the Alexandria database"}, "ground_state": {"method": "r²SCAN", "program": "dft", "energy_above_hull_meV_per_atom": 46, "magnetic_order": "none"}, "notes_on_the_results": {"notes": ["By Löwdin's projections, Sn's valence shell holds 1.54 s and 2.62 p electrons, of which the p orbital along the axis of Vzz holds 0.87 electrons, and the two across it 0.87 each on average. These counts move charge from anions to cations, so they compare only between sites with like neighbours, and to about 0.03 electron. In our tests an imbalance of under 0.2 electron followed the gradient poorly. In a few test crystals an s electron was worth about +3.6 mm/s of shift, and a p electron −0.4."]}, "run_times": {"this_property": ["r²SCAN single point with electric field gradients (12 atoms, 864 k-points): 26 s on 16 vCPUs (AMD EPYC).", "r²SCAN single point with electric field gradients (12 atoms, 392 k-points): 46 s on 4 vCPUs (AMD EPYC).", "r²SCAN single point (12 atoms, 392 k-points): 61 s on 4 vCPUs (AMD EPYC).", "Together these used 14 vCPU-minutes."]}}